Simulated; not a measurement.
{"formula": "YBiV2O8", "space_group": "I-4m2", "property": "spin–orbit splittings at the band edges", "method": {"name": "r²SCAN with spin–orbit coupling", "program": "dft", "known_error": "In our tests on 11 semiconductors with no atom heavier than tellurium, r²SCAN's split-off energies were typically 5% under the measured ones (in Carrier and Wei, arXiv:cond-mat/0403409), while its gaps are usually too narrow, and its spin splittings have had only one test against measurement (Sakano et al., arXiv:1205.3005)."}, "notes": ["The bands, and so the gap, were made self-consistent with spin–orbit coupling, with no atom moved.", "The ground state's gap with the coupling is from another run, whose band edges were sought in another way.", "Coordinates of k are in the reciprocal axes of the conventional cell."], "values": {"r²SCAN_gap_without_the_coupling_eV": 3.06, "r²SCAN_gap_with_the_coupling_eV": 3.0, "valence_top_at": "zone-boundary point k = (0.5, 0.5, 0.5)", "conduction_bottom_at": "near k = (0.17, 0.17, 0.56)", "valence_spin_splitting_meV": 17, "conduction_spin_splitting_meV": 140}, "measured": ["Measured on Bi0.5Y0.5VO4 (alloy, I41/amd): band gap 2.7 eV (diffuse reflectance onset)."], "structure": {"cell": {"a": 7.219, "c": 6.362}, "sites": [["Y", "2a", 0, 0, 0], ["Bi", "2c", 0, 0.5, 0.25], ["V", "2b", 0, 0, 0.5], ["V", "2d", 0, 0.5, 0.75], ["O", "8i", 0.1795, 0, 0.6749], ["O", "8i", 0.3148, 0, 0.0816]], "relaxed_in": "r²SCAN", "starting_structure": "a calculated one from the Materials Project"}, "ground_state": {"method": "r²SCAN", "program": "dft", "energy_above_hull_meV_per_atom": 5, "magnetic_order": "none"}, "notes_on_the_results": {"notes": ["Without the coupling, neither edge is a threefold level that lies clear of the other bands, so no split-off energy is given.", "Spins at the valence edge: the band's two branches lie 17 meV apart, with their spins along [0 0 1]. The edge is a valley away from the k-points at which time reversal makes them meet, so it has no linear coefficient. Of such points the band comes nearest to the edge at the zone-boundary point k = (0.5, 0, 0.5), 244 meV lower, near which its branches part by 2αk, with α of 0.05 eV Å roughly along [1 0 1], under 0.05 along [0 1 0], and next to nothing at right angles to both.", "Spins at the conduction edge: the band's two branches lie 138 meV apart. The edge is a valley away from the k-points at which time reversal makes them meet, so it has no linear coefficient.", "The remaining notes are on the crystal's structure and ground state.", "Without spin–orbit coupling, a wide gap in r²SCAN of an oxide of Bi is typically within about 10% of the measured edge of absorption."]}, "run_times": {"this_property": ["r²SCAN+SOC single point with band energies (12 atoms, 4×4×4 k-mesh, with a search for the band edges over many further k-points): 19 s on 16 vCPUs (AMD EPYC)."]}}